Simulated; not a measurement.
{"formula": "(NH4)2NaInF6", "space_group": "Fm-3m", "property": "orbital make-up of the electronic states", "method": {"name": "r²SCAN, with Löwdin's projections of the states", "program": "our DFT code", "known_error": "In our tests on 61 crystals, our DFT code and VASP agreed within 0.05 eV on a centre and 1 point on a share nine times in ten, but another choice of orbitals often changes a share by 10 to 60% of itself, and typically moves a centre by 0.1 eV, or by 0.3 for an early metal's d and 0.7 for a metal's p."}, "notes": ["Our DFT code projects the states on free atoms' orbitals, made orthogonal by Löwdin's method, and our own script averages over energy, so counts and shares are approximate.", "A shell's centre is the mean energy of the middle 80% of its filled states, over all its element's atoms, and its marks are the means around their 10% and 90% points. Its count includes its share of the bonds, so a formally empty shell has one too.", "What a shell has below the lowest energy that is counted, as in the 2s bands of N, O and F, is left out, so its count can be short.", "Energies are from the valence-band top, and states are counted down to −12 eV, or −17 for In 5s. A shell may have gaps between its marks, so its centre is a mean and needn't be a level. Weight in a distant band can pull a mark far out, and the centre too.", "The shares of the highest filled and the lowest empty state are means over any states that are degenerate with them. Those within 0.3 eV can differ, since a flatter band nearby can outweigh that state.", "These states are calculated without spin–orbit coupling, which would split In 5p.", "The remaining notes are on the crystal's structure and ground state.", "The gap in r²SCAN is typically 20 to 30% too narrow, by our tests."], "caution": "Some of these results are doubtful; see the notes after them.", "structure": {"cell": {"a": 8.571}, "sites": [["Na", "4a", 0, 0, 0], ["In", "4b", 0.5, 0.5, 0.5], ["N", "8c", 0.25, 0.25, 0.25], ["H", "32f", 0.1812, 0.1812, 0.1812], ["F", "24e", 0.2569, 0, 0]], "relaxed_in": "r²SCAN", "starting_structure": "a calculated one from the Materials Project"}, "values": {"filled_shells": {"In 5s": {"electrons_per_atom": 0.4, "centre_eV": -3.45, "lower_mark_eV": -3.6, "upper_mark_eV": -3.4}, "In 5p": {"electrons_per_atom": 0.5, "centre_eV": -1.81, "lower_mark_eV": -2.2, "upper_mark_eV": -0.9}, "N 2p": {"electrons_per_atom": 4.2, "centre_eV": -5.69, "lower_mark_eV": -5.8, "upper_mark_eV": -5.0}, "H 1s": {"electrons_per_atom": 0.4, "centre_eV": -5.69, "lower_mark_eV": -5.8, "upper_mark_eV": -5.4}, "F 2p": {"electrons_per_atom": 5.7, "centre_eV": -0.74, "lower_mark_eV": -2.3, "upper_mark_eV": -0.1}}, "shares_within_0.3_eV_of_the_valence_band_top_percent": {"F 2p": 97, "the rest": 2}, "shares_within_0.3_eV_of_the_conduction_band_bottom_percent": {"In 5s": 31, "H 1s": 12, "F 2p": 7, "the rest": 49}, "shares_of_the_highest_filled_state_percent": {"F 2p": 100}, "shares_of_the_lowest_empty_state_percent": {"In 5s": 29, "H 1s": 12, "F 2p": 5, "the rest": 53}}, "ground_state": {"method": "r²SCAN", "program": "our DFT code", "energy_above_hull_meV_per_atom": 7, "magnetic_order": "none"}, "notes_on_the_results": {"notes": ["The rest of the states lies in shells that aren't named, such as most elements' outer s, or in no orbital, as between the atoms. At the conduction-band bottom it is so large that the named shells are a poor description. Most metals' empty p shells aren't projected on, so their neighbours' counts and shares take in part of that weight."]}, "run_times": {"this_property": ["Our DFT code, r²SCAN single point with density of states (18 atoms, 5×5×5 k-mesh, 11×11×11 k-mesh for the density of states): 6 s on 16 vCPUs (AMD EPYC)."]}}